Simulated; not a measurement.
{"material": "RhTe on AlGaN₂(0001)", "family": "contacts to nitride semiconductors", "design": {"semiconductor": "AlGaN2", "face": "(0001)", "contact": "RhTe"}, "name": "RhTe on AlGaN₂(0001)", "semiconductor": "AlGaN2", "semiconductor_face": "(0001)", "contact": "RhTe", "contact_structure": "relaxed from COD 4124647", "contact_space_group": "P6_3/mmc", "spin": "none, so any magnetic order is left out", "terminating_element": null, "segregated_element": null, "method": "Periodic cells of alternating semiconductor and contact, each with two interfaces and its own orientation of the contact, which takes the strain. The learned potential PET-MAD chose each cell's endings and arrangement. Our DFT code then relaxed all but the semiconductor's middle in r²SCAN (PAW, 480 eV). A barrier joins r²SCAN's Fermi level to the bulk's HSE06 band edges through the electrostatic potential in that middle, with spin–orbit coupling in the valence edge. It is the named face's, and the interface energy is the mean of that face's and the opposite one's. The interface energy is against the bulk semiconductor and the strained contact, whose strain energy is the learned potential's, at the chemical potentials given, which are in the middle of any range that is left free, and against the pure element for any added atoms. That with no reservoir has each cell at the potentials that favour it least, of those that the two crystals allow with the difference between the two mixed elements held as given. A relaxation has settled once its forces are under 0.12 eV/Å and the next step promises under 0.03 eV, or once they are under 0.35 eV/Å and two steps have gained under 0.03 eV.", "check_against_measurements": {"summary": "This method failed its comparison with measurements on such contacts. Against published electron barriers of 13 contacts on GaN and AlN, it was 1.16 eV off (root mean square), though studies of n-type and p-type layers differ by more than that among themselves. Within one study, the difference between two contacts was 1.00 eV off, which is worse than the 0.42 eV of predicting none. AlGaN₂, BN, most compounds and interface energies are unchecked. That comparison came before the search was made to favour stoichiometric faces, and a rerun of most of its cases was still worse than predicting none. The calculated gaps of GaN and AlN are 3.15 and 5.61 eV, against a measured 3.43 (Liu et al., MRS Proceedings) and 6.02 (Physical Review B 82, 075208, 2010). So these values are this method's, and aren't known to be a real contact's.", "properties": {}}, "notes": ["across this face the ordered alloy is a stack of pure planes, and each face is tried with only three of its four endings, so which parent compound's layer the contact meets, and a surplus of up to a plane, needn't be a preference", "on this polar face the barrier is rough, as the potential's slope in the semiconductor's middle is followed in a straight line to the face", "every interface is clean and at 0 K; the search lets the outer 3 to 4 Å of each crystal mix, which for a reactive metal can take up most or all of the contact, as that may be only 11 Å thick", "the search is short and can miss the lowest arrangement, and the barriers have no image lowering or band bending", "the k-mesh is shifted to leave out the zone's centre, so states at a band's very edge aren't sampled; a negative barrier means that the Fermi level lies in the band, and its size is rough", "VASP supplied the band edges' small steps from the k-mesh to the true extrema, and the spin–orbit shift", "the two mixed elements' chemical potentials differ as the energies of formation of AlN and GaN do, or as nearly as the contact allows", "in choosing the cells, any more or less N than a stoichiometric face has was priced at whichever end of the semiconductor's range of chemical potentials favours it least", "AlGaN₂ is an ordered crystal, which stands for the alloy with equal parts", "the search could add or remove outer atoms, so the element that meets the contact needn't be the one that usually ends this face"], "electron_barrier_eV": 1.14, "hole_barrier_eV": 3.05, "hse06_band_gap_eV": 4.18, "interface_energy_J_per_m2": 1.57, "interface_energy_with_no_reservoir_J_per_m2": 1.83, "values_are": "means over the cells", "cells_without_a_result": 0, "barrier_standard_error_eV": 0.19, "barrier_standard_error_is": "from the 0.27 eV by which such a contact's cells usually scatter", "chemical_potentials_against_the_elements_eV": {"Al": -2.6, "Ga": -0.65, "N": -0.65, "Rh": -0.34, "Te": -0.34}, "cells": [{"contact_face": "(0001)", "contact_strains_percent": [3.4, 3.4], "area_angstrom2": 60.0, "formula": "Al28Ga35N63Rh21Te24", "electron_barrier_eV": 1.28, "hole_barrier_eV": 2.91, "interface_energy_J_per_m2": 1.65, "rough_electron_barrier_at_the_opposite_face_eV": 2.9, "k_mesh": [4, 4, 1], "largest_force_eV_per_angstrom": 0.117, "relaxation_settled": true, "thickest_mixed_layer_angstrom": 0.0, "contact_atoms": 45, "contact_atoms_over_3.6_angstrom_from_the_semiconductors": 35, "structure_from_the_learned_potential": {"lattice_angstrom": [[-1.573, 8.172, 0.0], [-6.291, -5.448, 0.0], [0.967, -2.013, 39.46]], "species": ["Te", "Te", "Te", "Te", "Rh", "Rh", "Rh", "Rh", "Te", "Te", "Te", "Te", "Rh", "N", "N", "N", "N", "N", "N", "Ga", "Ga", "Ga", "Ga", "N", "Ga", "Ga", "Ga", "N", "N", "N", "N", "N", "N", "N", "Al", "Al", "Al", "Al", "Al", "Al", "Al", "N", "N", "N", "N", "N", "N", "N", "Ga", "Ga", "Ga", "Ga", "Ga", "Ga", "Ga", "N", "N", "N", "N", "N", "N", "N", "Al", "Al", "Al", "Al", "Al", "Al", "Al", "N", "N", "N", "N", "N", "N", "N", "Ga", "Ga", "Ga", "Ga", "Ga", "Ga", "Ga", "N", "N", "N", "N", "N", "N", "N", "Al", "Al", "Al", "Al", "Al", "Al", "Al", "N", "N", "N", "N", "N", "N", "N", "Ga", "Ga", "Ga", "Ga", "Ga", "Ga", "Ga", "N", "N", "N", "N", "N", "N", "N", "Al", "Al", "Al", "Al", "Al", "Al", "Al", "N", "N", "N", "N", "N", "N", "Ga", "Ga", "N", "Ga", "Ga", "Ga", "Ga", "Ga", "Te", "Te", "Te", "Te", "Rh", "Rh", "Rh", "Rh", "Te", "Te", "Te", "Te", "Rh", "Rh", "Rh", "Rh", "Te", "Te", "Te", "Te", "Rh", "Rh", "Rh", "Rh", "Te", "Te", "Te", "Te", "Rh", "Rh", "Rh", "Rh"], "cartesian_positions_angstrom": [[-4.644, 0.028, -15.441], [-2.36, 6.747, -15.448], [-5.541, 4.125, -15.447], [-1.562, 2.723, -15.394], [-3.389, 4.572, -13.981], [-5.365, -2.06, -13.998], [-6.285, 1.824, -13.983], [-2.258, 0.222, -13.971], [-3.156, -1.82, -12.68], [-6.378, -4.846, -12.622], [-6.785, -0.375, -12.63], [-4.148, 2.497, -12.626], [-1.57, 2.722, -12.65], [-6.325, -0.042, -10.574], [-0.021, 0.045, -10.568], [-4.667, 2.716, -10.572], [-1.574, 2.722, -10.489], [-3.15, 5.469, -10.419], [-4.697, -2.735, -10.421], [-6.291, 1.814, -9.961], [-1.617, -0.919, -9.851], [-4.692, -0.94, -9.851], [-4.705, 4.579, -9.85], [-3.167, -0.016, -10.42], [-6.266, -3.556, -9.824], [-1.652, 4.523, -9.823], [-3.092, 1.755, -9.823], [-6.291, 1.815, -7.987], [-1.562, 4.534, -7.873], [-6.301, -3.64, -7.873], [-4.718, 4.52, -7.871], [-1.558, -0.899, -7.871], [-3.146, 1.828, -7.873], [-4.735, -0.9, -7.872], [-3.147, -0.001, -7.327], [-3.146, 5.448, -7.327], [-4.717, -2.725, -7.326], [-6.29, 0.002, -7.324], [-7.862, 2.721, -7.324], [-4.721, 2.722, -7.324], [-1.572, 2.723, -7.295], [-4.72, -2.723, -5.425], [-6.295, 0.011, -5.429], [-3.145, -0.001, -5.426], [-4.726, 2.716, -5.429], [0.01, -0.003, -5.43], [-1.574, 2.724, -5.409], [-3.148, 5.446, -5.425], [-6.288, -3.633, -4.76], [-1.575, 4.545, -4.761], [-4.72, -0.906, -4.766], [-6.292, 1.816, -4.752], [-1.571, -0.908, -4.767], [-3.149, 1.813, -4.761], [-4.72, 4.539, -4.766], [-6.291, -3.632, -2.798], [-1.573, 4.54, -2.798], [-4.718, -0.908, -2.798], [-6.291, 1.816, -2.798], [-1.573, -0.908, -2.798], [-3.145, 1.816, -2.798], [-4.718, 4.54, -2.798], [-4.718, -2.724, -2.226], [-6.291, 0.0, -2.226], [-3.145, 0.0, -2.226], [-4.718, 2.724, -2.226], [0.0, 0.0, -2.226], [-1.573, 2.724, -2.226], [-3.145, 5.448, -2.226], [-4.718, -2.724, -0.334], [-6.291, 0.0, -0.334], [-3.145, 0.0, -0.334], [-4.718, 2.724, -0.334], [0.0, 0.0, -0.334], [-1.573, 2.724, -0.334], [-3.145, 5.448, -0.334], [-6.291, -3.632, 0.334], [-1.573, 4.54, 0.334], [-4.718, -0.908, 0.334], [-6.291, 1.816, 0.334], [-1.573, -0.908, 0.334], [-3.145, 1.816, 0.334], [-4.718, 4.54, 0.334], [-6.291, -3.632, 2.3], [-1.573, 4.54, 2.3], [-4.718, -0.908, 2.3], [-6.291, 1.816, 2.3], [-1.573, -0.908, 2.3], [-3.145, 1.816, 2.3], [-4.718, 4.54, 2.3], [-4.718, -2.724, 2.872], [-6.291, 0.0, 2.872], [-3.145, 0.0, 2.872], [-4.718, 2.724, 2.872], [0.0, 0.0, 2.872], [-1.573, 2.724, 2.872], [-3.145, 5.448, 2.872], [-4.725, -2.721, 4.781], [-6.293, -0.001, 4.778], [-3.145, -0.0, 4.774], [-4.718, 2.723, 4.779], [-0.004, -0.002, 4.772], [-1.577, 2.727, 4.779], [-3.139, 5.452, 4.774], [-6.3, -3.638, 5.417], [-1.572, 4.541, 5.429], [-4.715, -0.9, 5.42], [-6.296, 1.816, 5.414], [-1.574, -0.906, 5.425], [-3.144, 1.811, 5.421], [-4.713, 4.547, 5.404], [-6.292, 1.815, 7.396], [-1.566, 4.541, 7.427], [-6.31, -3.648, 7.402], [-4.706, -0.898, 7.412], [-4.71, 4.558, 7.38], [-3.145, 1.806, 7.413], [-1.573, -0.905, 7.405], [-4.72, 2.742, 7.896], [-3.142, 5.465, 7.96], [-3.127, -0.006, 7.983], [-4.733, -2.73, 7.886], [-1.582, 2.72, 7.953], [-7.867, 2.704, 7.965], [-6.277, 0.008, 7.95], [-4.719, 2.787, 9.788], [-3.138, 5.472, 9.878], [-4.774, -2.737, 9.777], [-1.603, 2.712, 9.9], [-7.853, 2.672, 9.884], [-3.114, -0.006, 9.941], [-4.743, 4.599, 10.424], [-3.207, 1.836, 10.489], [-6.251, 0.008, 9.893], [-1.53, -0.929, 10.762], [-6.309, -3.668, 10.454], [-1.561, 4.547, 10.489], [-4.697, -0.953, 10.453], [-6.239, 1.84, 10.515], [-0.395, 1.198, 13.032], [-4.782, 1.95, 12.868], [-1.494, 4.912, 13.099], [-3.704, -2.231, 12.864], [-1.457, -1.104, 13.239], [-2.074, 2.702, 14.354], [-4.465, -4.216, 14.425], [-5.375, -0.255, 14.24], [-2.87, 0.187, 15.504], [-3.706, 4.205, 15.822], [-6.727, 1.563, 15.768], [-6.034, -2.424, 15.71], [-5.114, -0.194, 17.113], [-2.193, 2.314, 17.133], [-4.324, -4.518, 17.222], [-1.296, -1.644, 16.852], [-4.422, 1.98, 18.549], [-1.352, 4.807, 18.458], [-3.63, -2.042, 18.422], [-0.545, 0.595, 18.375], [-5.341, -0.173, 19.887], [-2.155, 2.619, 19.867], [-4.552, -4.21, 19.9], [-1.345, -1.542, 19.814], [-2.924, 0.238, 21.268], [-6.104, -2.455, 21.254], [-3.728, 4.365, 21.262], [-6.884, 1.635, 21.25], [-5.297, -0.221, 22.652], [-2.179, 2.487, 22.639], [-4.534, -4.242, 22.646], [-1.336, -1.578, 22.653]]}, "structure_relaxed_in_r2scan": {"lattice_angstrom": [[-1.573, 8.172, 0.0], [-6.291, -5.448, 0.0], [1.137, -1.915, 39.449]], "species": ["Te", "Te", "Te", "Te", "Rh", "Rh", "Rh", "Rh", "Te", "Te", "Te", "Te", "Rh", "N", "N", "N", "N", "N", "N", "Ga", "Ga", "Ga", "Ga", "N", "Ga", "Ga", "Ga", "N", "N", "N", "N", "N", "N", "N", "Al", "Al", "Al", "Al", "Al", "Al", "Al", "N", "N", "N", "N", "N", "N", "N", "Ga", "Ga", "Ga", "Ga", "Ga", "Ga", "Ga", "N", "N", "N", "N", "N", "N", "N", "Al", "Al", "Al", "Al", "Al", "Al", "Al", "N", "N", "N", "N", "N", "N", "N", "Ga", "Ga", "Ga", "Ga", "Ga", "Ga", "Ga", "N", "N", "N", "N", "N", "N", "N", "Al", "Al", "Al", "Al", "Al", "Al", "Al", "N", "N", "N", "N", "N", "N", "N", "Ga", "Ga", "Ga", "Ga", "Ga", "Ga", "Ga", "N", "N", "N", "N", "N", "N", "N", "Al", "Al", "Al", "Al", "Al", "Al", "Al", "N", "N", "N", "N", "N", "N", "Ga", "Ga", "N", "Ga", "Ga", "Ga", "Ga", "Ga", "Te", "Te", "Te", "Te", "Rh", "Rh", "Rh", "Rh", "Te", "Te", "Te", "Te", "Rh", "Rh", "Rh", "Rh", "Te", "Te", "Te", "Te", "Rh", "Rh", "Rh", "Rh", "Te", "Te", "Te", "Te", "Rh", "Rh", "Rh", "Rh"], "cartesian_positions_angstrom": [[-4.801, -0.042, -15.456], [-2.449, 6.649, -15.451], [-5.675, 4.031, -15.445], [-1.708, 2.642, -15.386], [-3.46, 4.434, -14.037], [-5.288, -2.111, -13.909], [-6.311, 1.776, -13.944], [-2.104, 0.261, -13.974], [-3.018, -1.829, -12.741], [-6.289, -4.789, -12.6], [-6.709, -0.409, -12.592], [-4.154, 2.419, -12.607], [-1.569, 2.745, -12.622], [-6.313, -0.04, -10.554], [-0.001, 0.063, -10.558], [-4.663, 2.717, -10.566], [-1.568, 2.734, -10.47], [-3.141, 5.481, -10.418], [-4.704, -2.733, -10.397], [-6.283, 1.822, -9.955], [-1.606, -0.9, -9.867], [-4.674, -0.94, -9.861], [-4.704, 4.585, -9.873], [-3.157, 0.005, -10.399], [-6.266, -3.551, -9.803], [-1.644, 4.532, -9.819], [-3.09, 1.77, -9.812], [-6.287, 1.819, -7.971], [-1.558, 4.54, -7.858], [-6.303, -3.636, -7.846], [-4.712, 4.524, -7.868], [-1.552, -0.895, -7.866], [-3.143, 1.837, -7.852], [-4.731, -0.895, -7.86], [-3.142, 0.003, -7.335], [-3.144, 5.453, -7.333], [-4.713, -2.72, -7.335], [-6.284, 0.006, -7.322], [-7.86, 2.722, -7.32], [-4.719, 2.73, -7.322], [-1.571, 2.73, -7.286], [-4.716, -2.721, -5.421], [-6.292, 0.012, -5.42], [-3.141, 0.002, -5.421], [-4.725, 2.72, -5.419], [0.012, -0.002, -5.418], [-1.571, 2.728, -5.396], [-3.145, 5.449, -5.42], [-6.284, -3.631, -4.767], [-1.573, 4.548, -4.766], [-4.716, -0.905, -4.775], [-6.289, 1.818, -4.756], [-1.57, -0.907, -4.773], [-3.148, 1.814, -4.767], [-4.718, 4.542, -4.773], [-6.291, -3.632, -2.798], [-1.573, 4.54, -2.798], [-4.718, -0.908, -2.798], [-6.291, 1.816, -2.798], [-1.573, -0.908, -2.798], [-3.145, 1.816, -2.798], [-4.718, 4.54, -2.798], [-4.718, -2.724, -2.226], [-6.291, 0.0, -2.226], [-3.145, 0.0, -2.226], [-4.718, 2.724, -2.226], [0.0, 0.0, -2.226], [-1.573, 2.724, -2.226], [-3.145, 5.448, -2.226], [-4.718, -2.724, -0.334], [-6.291, 0.0, -0.334], [-3.145, 0.0, -0.334], [-4.718, 2.724, -0.334], [0.0, 0.0, -0.334], [-1.573, 2.724, -0.334], [-3.145, 5.448, -0.334], [-6.291, -3.632, 0.334], [-1.573, 4.54, 0.334], [-4.718, -0.908, 0.334], [-6.291, 1.816, 0.334], [-1.573, -0.908, 0.334], [-3.145, 1.816, 0.334], [-4.718, 4.54, 0.334], [-6.291, -3.632, 2.3], [-1.573, 4.54, 2.3], [-4.718, -0.908, 2.3], [-6.291, 1.816, 2.3], [-1.573, -0.908, 2.3], [-3.145, 1.816, 2.3], [-4.718, 4.54, 2.3], [-4.718, -2.724, 2.872], [-6.291, 0.0, 2.872], [-3.145, 0.0, 2.872], [-4.718, 2.724, 2.872], [0.0, 0.0, 2.872], [-1.573, 2.724, 2.872], [-3.145, 5.448, 2.872], [-4.724, -2.726, 4.774], [-6.292, -0.006, 4.77], [-3.143, -0.004, 4.768], [-4.718, 2.719, 4.772], [-0.002, -0.006, 4.767], [-1.578, 2.723, 4.771], [-3.138, 5.446, 4.769], [-6.302, -3.642, 5.421], [-1.57, 4.535, 5.436], [-4.716, -0.905, 5.426], [-6.296, 1.809, 5.422], [-1.574, -0.912, 5.431], [-3.145, 1.807, 5.428], [-4.714, 4.542, 5.411], [-6.292, 1.802, 7.384], [-1.565, 4.531, 7.412], [-6.315, -3.654, 7.385], [-4.71, -0.909, 7.394], [-4.714, 4.549, 7.37], [-3.15, 1.801, 7.398], [-1.572, -0.916, 7.395], [-4.724, 2.731, 7.918], [-3.139, 5.45, 7.974], [-3.131, -0.014, 7.992], [-4.739, -2.739, 7.901], [-1.588, 2.711, 7.975], [-7.862, 2.698, 7.975], [-6.277, -0.006, 7.977], [-4.727, 2.775, 9.791], [-3.127, 5.45, 9.874], [-4.778, -2.755, 9.774], [-1.612, 2.698, 9.897], [-7.838, 2.673, 9.868], [-3.116, -0.02, 9.912], [-4.742, 4.589, 10.434], [-3.217, 1.812, 10.53], [-6.25, -0.017, 9.896], [-1.521, -0.927, 10.719], [-6.312, -3.674, 10.486], [-1.556, 4.526, 10.541], [-4.685, -0.973, 10.5], [-6.242, 1.816, 10.562], [-0.374, 1.196, 13.043], [-4.745, 1.904, 12.869], [-1.429, 4.87, 13.158], [-3.666, -2.137, 12.865], [-1.339, -1.136, 13.147], [-1.972, 2.673, 14.481], [-4.404, -4.19, 14.38], [-5.241, -0.318, 14.283], [-2.862, 0.252, 15.63], [-3.673, 4.252, 15.848], [-6.699, 1.62, 15.797], [-5.953, -2.431, 15.786], [-5.115, -0.085, 17.103], [-2.261, 2.329, 17.212], [-4.338, -4.451, 17.202], [-1.242, -1.548, 16.887], [-4.485, 2.053, 18.629], [-1.366, 4.839, 18.489], [-3.702, -1.997, 18.506], [-0.549, 0.61, 18.388], [-5.386, -0.17, 19.873], [-2.259, 2.782, 19.906], [-4.626, -4.21, 19.927], [-1.391, -1.518, 19.821], [-2.941, 0.24, 21.246], [-6.142, -2.437, 21.24], [-3.792, 4.402, 21.3], [-6.919, 1.632, 21.243], [-5.319, -0.262, 22.636], [-2.222, 2.5, 22.618], [-4.61, -4.163, 22.726], [-1.403, -1.595, 22.688]]}}, {"contact_face": "(10-10)", "contact_strains_percent": [4.3, -4.5], "area_angstrom2": 68.5, "formula": "Al32Ga36N64Rh24Te26", "electron_barrier_eV": 1.0, "hole_barrier_eV": 3.19, "interface_energy_J_per_m2": 1.49, "rough_electron_barrier_at_the_opposite_face_eV": 2.25, "k_mesh": [6, 2, 1], "largest_force_eV_per_angstrom": 0.075, "relaxation_settled": true, "thickest_mixed_layer_angstrom": 0.0, "contact_atoms": 50, "contact_atoms_over_3.6_angstrom_from_the_semiconductors": 37, "structure_from_the_learned_potential": {"lattice_angstrom": [[0.0, 5.448, 0.0], [-12.582, 0.0, 0.0], [-4.675, 1.017, 37.283]], "species": ["Te", "Te", "Te", "Rh", "Rh", "Rh", "Rh", "Rh", "Te", "Te", "Ga", "Rh", "Ga", "Ga", "Ga", "N", "N", "N", "N", "N", "N", "N", "N", "Al", "Al", "Al", "Al", "Al", "Al", "Al", "Al", "N", "N", "N", "N", "N", "N", "N", "N", "Ga", "Ga", "Ga", "Ga", "Ga", "Ga", "Ga", "Ga", "N", "N", "N", "N", "N", "N", "N", "N", "Al", "Al", "Al", "Al", "Al", "Al", "Al", "Al", "N", "N", "N", "N", "N", "N", "N", "N", "Ga", "Ga", "Ga", "Ga", "Ga", "Ga", "Ga", "Ga", "N", "N", "N", "N", "N", "N", "N", "N", "Al", "Al", "Al", "Al", "Al", "Al", "Al", "Al", "N", "N", "N", "N", "N", "N", "N", "N", "Ga", "Ga", "Ga", "Ga", "Ga", "Ga", "Ga", "Ga", "N", "N", "N", "N", "N", "N", "N", "N", "Al", "Al", "Al", "Al", "Al", "Al", "Al", "Al", "N", "N", "N", "N", "N", "N", "N", "N", "Ga", "Ga", "Ga", "Ga", "Ga", "Ga", "Ga", "Ga", "Te", "Te", "Te", "Te", "Te", "Te", "Rh", "Rh", "Rh", "Rh", "Rh", "Rh", "Te", "Te", "Te", "Te", "Te", "Te", "Rh", "Rh", "Rh", "Rh", "Rh", "Rh", "Te", "Te", "Te", "Te", "Te", "Te", "Rh", "Rh", "Rh", "Rh", "Rh", "Rh", "Te", "Te", "Te"], "cartesian_positions_angstrom": [[-1.103, 1.843, -12.776], [-9.529, 1.98, -12.647], [-5.094, 1.995, -12.752], [-11.758, 3.043, -11.62], [-7.291, 2.989, -11.71], [-3.232, 0.456, -11.579], [-3.037, 3.259, -11.524], [-6.401, 0.131, -11.384], [-1.095, 4.572, -10.285], [-8.517, 4.651, -10.044], [-4.72, 4.517, -10.019], [-9.332, 1.853, -10.024], [-11.795, 1.672, -9.655], [-3.223, 1.83, -9.681], [-6.737, 1.766, -9.7], [-4.719, 4.521, -7.995], [-12.54, 1.788, -7.896], [-6.301, 1.833, -7.858], [-3.144, 1.803, -7.837], [-9.45, 1.832, -7.828], [-11.016, 4.55, -7.787], [-7.903, 4.559, -7.934], [-1.545, 4.514, -7.962], [-9.52, 5.479, -7.295], [-10.971, 2.798, -7.273], [-6.294, 5.434, -7.354], [-12.533, 5.416, -7.301], [-3.134, 5.397, -7.348], [-4.735, 2.741, -7.294], [-1.511, 2.709, -7.338], [-7.923, 2.734, -7.297], [-9.421, 0.011, -5.4], [-11.014, 2.719, -5.386], [-6.286, 5.441, -5.468], [-7.858, 2.743, -5.421], [-3.151, 5.429, -5.464], [-4.718, 2.725, -5.43], [-0.03, 0.006, -5.41], [-1.569, 2.723, -5.456], [-11.013, 4.548, -4.768], [-12.58, 1.814, -4.748], [-7.866, 4.552, -4.748], [-9.438, 1.823, -4.746], [-4.722, 4.541, -4.754], [-6.298, 1.813, -4.761], [-1.574, 4.533, -4.753], [-3.136, 1.807, -4.77], [-11.009, 4.54, -2.798], [-12.582, 1.816, -2.798], [-7.864, 4.54, -2.798], [-9.436, 1.816, -2.798], [-4.718, 4.54, -2.798], [-6.291, 1.816, -2.798], [-1.573, 4.54, -2.798], [-3.145, 1.816, -2.798], [-9.436, 0.0, -2.226], [-11.009, 2.724, -2.226], [-6.291, 5.448, -2.226], [-7.864, 2.724, -2.226], [-3.145, 5.448, -2.226], [-4.718, 2.724, -2.226], [0.0, 0.0, -2.226], [-1.573, 2.724, -2.226], [-9.436, 0.0, -0.334], [-11.009, 2.724, -0.334], [-6.291, 5.448, -0.334], [-7.864, 2.724, -0.334], [-3.145, 5.448, -0.334], [-4.718, 2.724, -0.334], [0.0, 0.0, -0.334], [-1.573, 2.724, -0.334], [-11.009, 4.54, 0.334], [-12.582, 1.816, 0.334], [-7.864, 4.54, 0.334], [-9.436, 1.816, 0.334], [-4.718, 4.54, 0.334], [-6.291, 1.816, 0.334], [-1.573, 4.54, 0.334], [-3.145, 1.816, 0.334], [-11.009, 4.54, 2.3], [-12.582, 1.816, 2.3], [-7.864, 4.54, 2.3], [-9.436, 1.816, 2.3], [-4.718, 4.54, 2.3], [-6.291, 1.816, 2.3], [-1.573, 4.54, 2.3], [-3.145, 1.816, 2.3], [-9.436, 0.0, 2.872], [-11.009, 2.724, 2.872], [-6.291, 5.448, 2.872], [-7.864, 2.724, 2.872], [-3.145, 5.448, 2.872], [-4.718, 2.724, 2.872], [0.0, 0.0, 2.872], [-1.573, 2.724, 2.872], [-9.438, 0.004, 4.784], [-11.011, 2.72, 4.772], [-6.29, 5.453, 4.783], [-7.863, 2.717, 4.773], [-3.148, 5.453, 4.779], [-4.72, 2.722, 4.774], [-0.003, 0.005, 4.778], [-1.575, 2.725, 4.781], [-11.015, 4.534, 5.406], [-12.581, 1.821, 5.422], [-7.862, 4.532, 5.401], [-9.439, 1.826, 5.42], [-4.716, 4.534, 5.413], [-6.288, 1.824, 5.425], [-1.575, 4.544, 5.414], [-3.149, 1.821, 5.424], [-12.578, 1.827, 7.418], [-3.148, 1.827, 7.42], [-7.861, 4.519, 7.384], [-9.44, 1.83, 7.421], [-6.285, 1.827, 7.427], [-1.573, 4.552, 7.401], [-4.715, 4.527, 7.396], [-11.014, 4.525, 7.389], [-3.155, 0.004, 7.923], [-12.571, 0.004, 7.919], [-1.573, 2.738, 7.944], [-4.71, 2.728, 7.989], [-9.437, 5.442, 7.87], [-6.292, -0.007, 7.889], [-11.016, 2.729, 7.982], [-7.861, 2.717, 7.969], [-1.571, 2.764, 9.872], [-4.697, 2.729, 9.978], [-3.177, 0.002, 9.831], [-12.549, 0.001, 9.827], [-9.428, -0.011, 9.743], [-11.028, 2.729, 9.976], [-6.314, -0.015, 9.772], [-7.862, 2.712, 9.973], [-1.572, 4.579, 10.433], [-10.984, 4.579, 10.514], [-4.741, 4.577, 10.519], [-7.88, 4.573, 10.426], [-6.276, 1.771, 10.562], [-9.45, 1.769, 10.538], [-3.099, 1.791, 10.561], [-0.042, 1.792, 10.557], [-1.538, 0.742, 12.648], [-9.855, 0.292, 12.733], [-5.736, 0.344, 12.757], [-7.792, 3.023, 14.138], [-3.6, 3.2, 14.141], [-11.997, 3.174, 14.142], [-1.523, 1.739, 15.168], [-1.496, -1.004, 15.376], [-9.951, 1.684, 15.144], [-5.605, 1.697, 15.149], [-9.875, -1.058, 15.351], [-5.732, -1.049, 15.366], [-11.997, 0.332, 16.37], [-3.596, 0.311, 16.369], [-7.801, 0.338, 16.334], [-1.508, 2.959, 17.57], [-5.687, 2.951, 17.558], [-9.905, 2.968, 17.556], [-3.574, 1.582, 18.733], [-7.779, 1.599, 18.678], [-12.017, 1.608, 18.752], [-3.604, -1.146, 18.704], [-7.829, -1.124, 18.668], [-11.992, -1.119, 18.686], [-1.511, 0.233, 19.918], [-5.692, 0.2, 19.829], [-9.904, 0.237, 19.821], [-3.589, 2.873, 21.086], [-7.799, 2.904, 21.017], [-12.015, 2.927, 21.098], [-5.636, 1.487, 22.227], [-9.839, 1.579, 22.226], [-1.528, 1.511, 22.446], [-5.727, -1.234, 22.154], [-9.9, -1.149, 22.085], [-1.58, -1.198, 22.198], [-3.652, 0.085, 23.419], [-7.789, 0.168, 23.284], [-11.929, 0.206, 23.425]]}, "structure_relaxed_in_r2scan": {"lattice_angstrom": [[0.0, 5.448, 0.0], [-12.582, 0.0, 0.0], [-4.683, 1.074, 37.16]], "species": ["Te", "Te", "Te", "Rh", "Rh", "Rh", "Rh", "Rh", "Te", "Te", "Ga", "Rh", "Ga", "Ga", "Ga", "N", "N", "N", "N", "N", "N", "N", "N", "Al", "Al", "Al", "Al", "Al", "Al", "Al", "Al", "N", "N", "N", "N", "N", "N", "N", "N", "Ga", "Ga", "Ga", "Ga", "Ga", "Ga", "Ga", "Ga", "N", "N", "N", "N", "N", "N", "N", "N", "Al", "Al", "Al", "Al", "Al", "Al", "Al", "Al", "N", "N", "N", "N", "N", "N", "N", "N", "Ga", "Ga", "Ga", "Ga", "Ga", "Ga", "Ga", "Ga", "N", "N", "N", "N", "N", "N", "N", "N", "Al", "Al", "Al", "Al", "Al", "Al", "Al", "Al", "N", "N", "N", "N", "N", "N", "N", "N", "Ga", "Ga", "Ga", "Ga", "Ga", "Ga", "Ga", "Ga", "N", "N", "N", "N", "N", "N", "N", "N", "Al", "Al", "Al", "Al", "Al", "Al", "Al", "Al", "N", "N", "N", "N", "N", "N", "N", "N", "Ga", "Ga", "Ga", "Ga", "Ga", "Ga", "Ga", "Ga", "Te", "Te", "Te", "Te", "Te", "Te", "Rh", "Rh", "Rh", "Rh", "Rh", "Rh", "Te", "Te", "Te", "Te", "Te", "Te", "Rh", "Rh", "Rh", "Rh", "Rh", "Rh", "Te", "Te", "Te", "Te", "Te", "Te", "Rh", "Rh", "Rh", "Rh", "Rh", "Rh", "Te", "Te", "Te"], "cartesian_positions_angstrom": [[-1.062, 1.85, -12.753], [-9.505, 1.997, -12.624], [-5.072, 1.956, -12.747], [-11.714, 3.089, -11.555], [-7.266, 3.013, -11.698], [-3.163, 0.46, -11.614], [-3.071, 3.268, -11.528], [-6.419, 0.154, -11.355], [-1.044, 4.575, -10.305], [-8.497, 4.628, -10.028], [-4.692, 4.547, -10.031], [-9.342, 1.833, -10.002], [-11.825, 1.568, -9.676], [-3.219, 1.824, -9.701], [-6.756, 1.788, -9.694], [-4.716, 4.531, -7.986], [-12.536, 1.787, -7.882], [-6.308, 1.84, -7.846], [-3.141, 1.806, -7.837], [-9.444, 1.828, -7.807], [-11.015, 4.554, -7.752], [-7.909, 4.554, -7.907], [-1.54, 4.518, -7.915], [-9.516, 5.48, -7.288], [-10.978, 2.788, -7.294], [-6.292, 5.436, -7.369], [-12.54, 5.416, -7.294], [-3.127, 5.399, -7.357], [-4.729, 2.749, -7.313], [-1.508, 2.715, -7.346], [-7.923, 2.735, -7.289], [-9.42, 0.012, -5.382], [-11.011, 2.717, -5.382], [-6.285, 5.442, -5.461], [-7.857, 2.741, -5.402], [-3.151, 5.432, -5.452], [-4.716, 2.726, -5.428], [-0.026, 0.004, -5.388], [-1.569, 2.72, -5.443], [-11.011, 4.544, -4.779], [-12.579, 1.814, -4.757], [-7.862, 4.553, -4.756], [-9.438, 1.823, -4.754], [-4.72, 4.541, -4.767], [-6.294, 1.813, -4.774], [-1.576, 4.531, -4.764], [-3.136, 1.807, -4.783], [-11.009, 4.54, -2.798], [-12.582, 1.816, -2.798], [-7.864, 4.54, -2.798], [-9.436, 1.816, -2.798], [-4.718, 4.54, -2.798], [-6.291, 1.816, -2.798], [-1.573, 4.54, -2.798], [-3.145, 1.816, -2.798], [-9.436, 0.0, -2.226], [-11.009, 2.724, -2.226], [-6.291, 5.448, -2.226], [-7.864, 2.724, -2.226], [-3.145, 5.448, -2.226], [-4.718, 2.724, -2.226], [0.0, 0.0, -2.226], [-1.573, 2.724, -2.226], [-9.436, 0.0, -0.334], [-11.009, 2.724, -0.334], [-6.291, 5.448, -0.334], [-7.864, 2.724, -0.334], [-3.145, 5.448, -0.334], [-4.718, 2.724, -0.334], [0.0, 0.0, -0.334], [-1.573, 2.724, -0.334], [-11.009, 4.54, 0.334], [-12.582, 1.816, 0.334], [-7.864, 4.54, 0.334], [-9.436, 1.816, 0.334], [-4.718, 4.54, 0.334], [-6.291, 1.816, 0.334], [-1.573, 4.54, 0.334], [-3.145, 1.816, 0.334], [-11.009, 4.54, 2.3], [-12.582, 1.816, 2.3], [-7.864, 4.54, 2.3], [-9.436, 1.816, 2.3], [-4.718, 4.54, 2.3], [-6.291, 1.816, 2.3], [-1.573, 4.54, 2.3], [-3.145, 1.816, 2.3], [-9.436, 0.0, 2.872], [-11.009, 2.724, 2.872], [-6.291, 5.448, 2.872], [-7.864, 2.724, 2.872], [-3.145, 5.448, 2.872], [-4.718, 2.724, 2.872], [0.0, 0.0, 2.872], [-1.573, 2.724, 2.872], [-9.442, 0.0, 4.775], [-11.015, 2.716, 4.764], [-6.29, 5.45, 4.774], [-7.864, 2.713, 4.764], [-3.151, 5.449, 4.775], [-4.722, 2.719, 4.77], [-0.008, 0.001, 4.772], [-1.578, 2.721, 4.775], [-11.02, 4.528, 5.414], [-12.586, 1.817, 5.434], [-7.864, 4.527, 5.409], [-9.441, 1.824, 5.428], [-4.721, 4.53, 5.429], [-6.292, 1.82, 5.44], [-1.579, 4.538, 5.43], [-3.152, 1.817, 5.438], [-12.59, 1.816, 7.409], [-3.157, 1.817, 7.414], [-7.869, 4.512, 7.361], [-9.446, 1.827, 7.401], [-6.295, 1.819, 7.419], [-1.584, 4.538, 7.398], [-4.728, 4.521, 7.394], [-11.025, 4.516, 7.37], [-3.166, -0.006, 7.957], [-12.579, -0.008, 7.946], [-1.583, 2.725, 7.98], [-4.72, 2.719, 8.019], [-9.444, 5.433, 7.881], [-6.311, -0.016, 7.927], [-11.024, 2.719, 8.002], [-7.871, 2.717, 8.001], [-1.583, 2.733, 9.893], [-4.706, 2.713, 9.973], [-3.186, -0.016, 9.841], [-12.561, -0.018, 9.83], [-9.443, -0.022, 9.72], [-11.041, 2.712, 9.959], [-6.342, -0.03, 9.789], [-7.875, 2.71, 9.964], [-1.581, 4.553, 10.485], [-10.983, 4.566, 10.534], [-4.763, 4.564, 10.554], [-7.914, 4.569, 10.522], [-6.292, 1.757, 10.594], [-9.461, 1.747, 10.545], [-3.117, 1.766, 10.626], [-0.044, 1.77, 10.609], [-1.517, 0.658, 12.688], [-9.757, 0.215, 12.73], [-5.692, 0.347, 12.793], [-7.748, 3.0, 14.129], [-3.573, 3.18, 14.109], [-11.96, 3.123, 14.087], [-1.447, 1.74, 15.137], [-1.514, -0.983, 15.288], [-9.843, 1.656, 15.163], [-5.539, 1.692, 15.165], [-9.892, -1.052, 15.225], [-5.737, -1.023, 15.259], [-11.976, 0.338, 16.3], [-3.556, 0.34, 16.326], [-7.785, 0.314, 16.297], [-1.482, 3.011, 17.502], [-5.671, 3.002, 17.492], [-9.907, 3.006, 17.477], [-3.473, 1.623, 18.683], [-7.688, 1.612, 18.643], [-11.952, 1.649, 18.683], [-3.649, -1.107, 18.626], [-7.887, -1.108, 18.596], [-12.036, -1.075, 18.635], [-1.476, 0.289, 19.858], [-5.662, 0.241, 19.757], [-9.894, 0.267, 19.744], [-3.57, 2.952, 21.005], [-7.779, 2.975, 20.931], [-12.004, 2.995, 21.015], [-5.596, 1.559, 22.099], [-9.794, 1.63, 22.073], [-1.467, 1.576, 22.362], [-5.76, -1.169, 22.074], [-9.918, -1.104, 22.02], [-1.603, -1.131, 22.12], [-3.628, 0.186, 23.323], [-7.757, 0.247, 23.154], [-11.905, 0.266, 23.308]]}}], "notes_on_the_results": {"notes": ["the search could add or remove atoms at the chemical potentials given, as if from a reservoir, and the interface energy includes what that gained; had the two crystals been their only source, with pure elements left over or the alloy's proportions shifted, the same cells would give 1.83 J/m², or less if those elements reacted in turn"]}, "run_times": ["structure search with the learned potential PET-MAD, 2 runs (171 to 182 atoms): 733 to 1,179 s each on 16 vCPUs (AMD EPYC, Intel Xeon).", "r²SCAN relaxation in our DFT code, 2 runs (171 to 182 atoms): 251 to 1,340 s each on 16 vCPUs (Intel Xeon).", "r²SCAN single point in our DFT code (171 atoms): 2,440 s on 16 vCPUs (Intel Xeon).", "r²SCAN single point in our DFT code (182 atoms): 310 s on 16 vCPUs (Intel Xeon)."]}